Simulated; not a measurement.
{"material": "amorphous As₅₀S₅₀", "family": "infrared chalcogenide glasses", "design": {"base": "S", "second": "As", "second_percent": 50, "third": null, "third_percent": 0, "fourth": null, "fourth_percent": 0}, "nominal_atomic_percent": {"As": 50.0, "S": 50.0}, "method": "One cell of this glass, which learned potentials quenched from the melt and DFT then relaxed. One cell's values scatter about the glass's. The melts were cooled under a load, which was chosen to bring six trial glasses near their measured densities. So fast a quench leaves more disorder than a real glass has, and the composition may really crystallise or unmix. VASP then calculated the cells in r²SCAN+rVV10 at one k-point, without spin. A cell counts as relaxed if no force is over 0.15 eV/Å. A learned potential proposes how the ions follow a strain or a field, and directions in which it slides are pinned. That can leave one cell's modulus a fifth too high. The moduli are Voigt's averages, an upper bound. Neighbours are counted within 0.4 Å of the sum of their covalent radii but not across four-membered rings, and their means are over the atoms. The mean bond length averages each kind of bond's median. The formation energy is from the elements' crystals and molecules, whose runs had their own cutoff and k-meshes, with no correction. The electrons' responses are plain r²SCAN's. The spectrum is of independent electrons on a finer mesh, with the empty bands raised by HSE06's shift. Tauc's line is fitted where α is 100,000 to 400,000 per cm. The index is at 1550 nm, from that spectrum alone. The index leaves out the defects' absorption, below the Tauc gap or under 0.25 eV in r²SCAN. A nearly gapless cell's index can be a fifth from the others'.", "check_against_measurements": {"summary": "Against measurements on chalcogenide films and glasses, this method's mean error, and its root-mean-square error in a change, were: density 3% low and 4% (32 cases, and 1 with no value); Young's modulus 14% low and 20% (32 cases); index 7% high and 11% (18 cases); dielectric constant κ 4% high and 24% (8 cases, and 2 with no value); Tauc gap 22% low and 29% (27 cases). Over amorphous materials of all sorts, they were 1% high and 2% for 50 bond lengths, and 1% high and 13% for 53 coordination numbers. Between like materials the Tauc gap did no better than predicting no change. There were too few cases to judge dielectric constant κ. No formation energy or thermal conductivity was compared.", "properties": {"density": {"bar": "met", "least_change_taken_as_resolved": "10%"}, "Young's modulus": {"bar": "missed, with an error in a change of 20%, against a bar of 13% and 44% for predicting no change", "least_change_taken_as_resolved": "22%"}, "refractive index": {"bar": "missed, with an error in a change of 11%, against a bar of 3.5% and 22% for predicting no change", "least_change_taken_as_resolved": "13%"}, "mean bond length": {"bar": "missed, with an error in a change of 2.7% among films, against a bar of 2% and 22% for predicting no change", "least_change_taken_as_resolved": "4%"}, "mean coordination number": {"bar": "missed, with an error in a change of 13% (15% among films), against a bar of 10% and 69% for predicting no change", "least_change_taken_as_resolved": "17%"}}, "failed": {"Tauc gap, between like materials": "an error in a change of 29%, against a bar of 9% and 24% for predicting no change"}}, "atoms_in_the_cell": {"As": 50, "S": 50}, "density_g_per_cm3": 3.352, "youngs_modulus_gpa": 16.592, "mean_coordination": 2.5, "mean_bond_length_angstrom": 2.324, "formation_energy_ev_per_atom": -0.043, "static_dielectric_constant": 8.666, "refractive_index": 2.609, "tauc_gap_ev": 1.904, "bulk_modulus_gpa": 12.976, "shear_modulus_gpa": 6.447, "electronic_dielectric_constant": 6.597, "hse06_gap_between_levels_at_gamma_ev": 2.077, "failures": [], "structure_from_the_learned_potential": {"cubic_cell_side_angstrom": 13.929, "positions_angstrom": {"As": [[6.609, 7.671, 3.171], [0.136, 6.003, 1.857], [1.494, 3.211, 1.729], [5.802, 9.819, 11.976], [11.409, 8.839, 8.691], [0.935, 5.458, 10.191], [2.544, 1.794, 5.454], [12.925, 8.326, 12.936], [6.546, 1.963, 9.005], [2.56, 2.74, 13.468], [12.709, 1.167, 5.968], [1.961, 10.496, 1.668], [9.324, 10.051, 3.967], [3.867, 4.786, 13.156], [10.749, 5.503, 12.748], [11.907, 7.346, 3.891], [1.23, 2.374, 8.401], [0.757, 9.923, 9.664], [2.043, 10.123, 4.167], [7.927, 5.18, 10.192], [5.66, 7.997, 7.733], [7.29, 0.05, 1.88], [10.978, 8.525, 0.63], [4.059, 8.111, 1.067], [8.25, 8.647, 9.846], [9.496, 2.26, 5.703], [11.845, 4.875, 4.393], [4.696, 4.964, 7.567], [8.939, 0.035, 13.811], [3.05, 11.865, 10.426], [9.758, 4.776, 5.726], [12.591, 5.671, 7.876], [3.067, 12.664, 2.165], [13.162, 12.195, 3.142], [1.067, 13.91, 2.992], [6.224, 6.882, 0.81], [5.967, 2.786, 5.615], [7.845, 2.707, 3.892], [6.444, 12.286, 12.31], [4.329, 1.435, 0.623], [3.661, 7.145, 4.996], [6.146, 2.072, 12.892], [8.236, 0.357, 10.019], [5.32, 4.626, 1.279], [6.456, 12.194, 4.155], [10.006, 8.066, 5.35], [9.25, 7.506, 13.1], [13.767, 1.939, 11.712], [11.43, 13.84, 8.616], [12.023, 13.375, 12.679]], "S": [[8.906, 6.719, 8.827], [7.111, 3.485, 0.423], [3.424, 13.368, 0.023], [6.561, 1.048, 6.948], [9.795, 8.948, 11.493], [10.968, 13.623, 0.77], [4.95, 9.233, 2.84], [1.996, 11.435, 8.467], [3.124, 1.324, 7.602], [6.587, 11.836, 1.892], [6.234, 6.227, 6.418], [0.704, 7.47, 0.187], [2.917, 5.331, 6.208], [12.083, 13.0, 6.609], [7.476, 10.446, 5.197], [13.762, 11.056, 1.3], [8.575, 11.874, 13.0], [0.108, 0.324, 13.294], [4.491, 10.058, 10.159], [11.517, 1.395, 11.592], [12.571, 10.713, 9.294], [13.385, 4.594, 6.013], [11.695, 2.051, 7.799], [0.813, 0.77, 9.992], [11.185, 1.664, 4.335], [2.476, 3.906, 9.548], [13.077, 4.185, 9.589], [1.819, 13.602, 5.093], [3.89, 8.785, 6.56], [13.546, 4.066, 0.768], [9.767, 4.242, 11.165], [4.633, 6.608, 9.205], [1.593, 7.895, 4.301], [8.262, 13.57, 3.912], [1.246, 11.049, 11.568], [9.426, 9.946, 8.456], [11.128, 6.638, 1.842], [13.896, 10.789, 4.707], [6.708, 12.606, 10.075], [8.428, 4.921, 3.904], [8.388, 8.782, 2.332], [2.331, 5.277, 2.177], [0.536, 6.816, 8.369], [5.149, 3.668, 11.676], [4.06, 9.723, 13.401], [4.543, 1.621, 4.32], [12.332, 6.636, 11.58], [8.025, 3.639, 8.512], [9.231, 13.508, 8.163], [11.844, 8.881, 6.431]]}}, "structure_relaxed_by_dft": {"cubic_cell_side_angstrom": 13.838, "positions_angstrom": {"As": [[6.647, 7.678, 3.168], [0.211, 6.016, 1.98], [1.697, 3.19, 1.993], [5.751, 9.684, 11.906], [11.304, 8.733, 8.649], [0.928, 5.593, 10.044], [2.503, 1.851, 5.349], [12.911, 8.203, 12.783], [6.455, 1.871, 8.981], [2.518, 2.711, 13.52], [12.66, 1.226, 6.012], [1.819, 10.402, 1.557], [9.306, 10.037, 3.966], [3.826, 4.724, 13.055], [10.762, 5.421, 12.57], [11.781, 7.227, 3.857], [1.254, 2.47, 8.326], [0.779, 9.868, 9.666], [2.021, 10.1, 4.067], [7.874, 5.152, 10.19], [5.667, 7.945, 7.679], [7.214, 0.08, 1.875], [10.967, 8.385, 0.599], [4.047, 8.049, 1.108], [8.174, 8.598, 9.803], [9.41, 2.24, 5.736], [11.642, 4.751, 4.35], [4.65, 4.92, 7.531], [8.899, 0.015, 13.686], [3.067, 11.856, 10.282], [9.622, 4.796, 5.753], [12.472, 5.554, 7.701], [2.994, 12.55, 2.013], [12.996, 12.144, 3.085], [0.999, 0.013, 2.774], [6.225, 6.842, 0.829], [5.926, 2.775, 5.554], [7.822, 2.672, 3.86], [6.433, 12.132, 12.245], [4.316, 1.299, 0.596], [3.646, 7.106, 4.991], [6.101, 2.009, 12.766], [8.195, 0.279, 9.949], [5.327, 4.566, 1.256], [6.33, 12.058, 4.155], [9.913, 8.015, 5.338], [9.211, 7.398, 13.003], [13.719, 2.067, 11.664], [11.377, 13.734, 8.639], [12.023, 13.358, 12.629]], "S": [[8.855, 6.664, 8.806], [7.104, 3.477, 0.313], [3.411, 13.195, 13.703], [6.582, 1.043, 6.892], [9.727, 8.917, 11.449], [10.909, 13.583, 0.79], [4.935, 9.197, 2.869], [1.971, 11.359, 8.378], [3.082, 1.318, 7.481], [6.454, 11.784, 1.866], [6.186, 6.184, 6.34], [0.728, 7.11, 0.028], [2.84, 5.342, 6.229], [12.19, 12.925, 6.691], [7.419, 10.337, 5.169], [13.524, 10.976, 1.233], [8.548, 11.724, 12.973], [0.189, 0.442, 13.227], [4.458, 9.96, 10.081], [11.475, 1.461, 11.57], [12.488, 10.587, 9.316], [13.301, 4.482, 5.866], [11.6, 2.061, 7.838], [0.907, 0.903, 9.954], [11.097, 1.645, 4.353], [2.501, 4.034, 9.45], [13.066, 4.19, 9.485], [1.721, 13.599, 4.899], [3.885, 8.759, 6.531], [13.476, 3.877, 1.344], [9.728, 4.14, 11.043], [4.602, 6.579, 9.154], [1.552, 7.897, 4.332], [8.094, 13.498, 3.946], [1.257, 11.155, 11.481], [9.345, 9.895, 8.414], [11.034, 6.476, 1.803], [13.768, 10.751, 4.624], [6.686, 12.424, 9.988], [8.376, 4.891, 3.842], [8.377, 8.833, 2.273], [2.387, 5.345, 2.331], [0.388, 6.882, 8.204], [5.029, 3.557, 11.552], [3.975, 9.567, 13.277], [4.512, 1.606, 4.259], [12.189, 6.669, 11.316], [7.818, 3.637, 8.475], [9.2, 13.396, 8.078], [11.783, 8.783, 6.387]]}}, "run_times": ["melt and quench on a learned NEP in LAMMPS, and an anneal on PET-MAD-S 1.6, 6 runs (100 atoms): 1,675 to 1,736 s each on 4 vCPUs (AMD EPYC).", "r²SCAN+rVV10 relaxation in VASP, 6 runs (100 atoms): 308 to 1,098 s each on 16 vCPUs (AMD EPYC, Intel Xeon).", "r²SCAN response to a field in VASP, 3 runs (100 atoms): 1,022 to 1,835 s each on 16 vCPUs (AMD EPYC, Intel Xeon).", "r²SCAN+rVV10 force constants in VASP, 3 runs (100 atoms): 373 to 433 s each on 16 vCPUs (AMD EPYC).", "r²SCAN+rVV10 elastic constants in VASP, 6 runs (100 atoms): 859 to 1,997 s each on 16 vCPUs (AMD EPYC, Intel Xeon).", "HSE06 levels in VASP, 4 runs (100 atoms): 149 to 229 s each on 16 vCPUs (AMD EPYC).", "r²SCAN optical spectrum in VASP, 4 runs (100 atoms): 409 to 986 s each on 16 vCPUs (AMD EPYC, Intel Xeon).", "r²SCAN response to a field in VASP, with no result: 3,885 s on 16 vCPUs (Intel Xeon)."]}